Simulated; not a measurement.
{"series": "exchange with a surface group, as the site's atoms change (reaction: GeH₄(g) + Cl* → H* + GeH₃Cl(g); crystal: Ge; face: (001)-2×1; cover of the other sites: Cl)", "what_changes": "the site's atoms", "about": "These values are gathered from the members' own records, and the series may have further members that aren't given here. A pair of members is compared in the methods that have both. The methods disagree on it if two put it in opposite orders, each by more than any stated margin, and it's otherwise too close to tell if one is within that margin. Signs are counted likewise. A percentage is null where the mean size is within the margin. Agreement between methods doesn't show that they're right.", "quantities": [{"quantity": "the barrier from the lowest earlier minimum on the surface to the saddle, in eV", "methods_and_checks": ["Plane-wave PAW DFT on slabs in the DFT code, with no zero-point terms. A learned potential proposed the structures, r²SCAN+rVV10 converged them, and any other method is a single point on those. This sort of step hasn't been checked against measurements. Where 17 of our saddles' energies from the gas were set against experiments, mostly for small molecules on silicon and metals, r²SCAN+rVV10 was off by 0.38 eV on average (70% of their mean size), and too low in 16. On the same structures the error was 0.30 eV (55%) in rev-vdW-DF2, 0.28 eV (51%) in RPBE. RPBE has no dispersion term, so can put a state that dispersion binds, as it does a large adsorbed molecule, far too high. The methods' agreement is therefore also counted without it. A value “on a cluster” is a hybrid's on the slab, corrected to the named method on a cluster that is cut from it, and so isn't independent of that hybrid's."], "members": [{"member": "at a surface Ge atom", "r²SCAN+rVV10": 1.24, "CCSD(T) on a cluster": 1.36, "HSE06-D3(BJ)": 1.22, "rev-vdW-DF2": 1.13, "RPBE": 1.67, "ωB97M-V": 1.27}, {"member": "at a surface Sn atom next to Ge", "r²SCAN+rVV10": 1.31, "CCSD(T) on a cluster": 1.49, "HSE06-D3(BJ)": 1.31, "rev-vdW-DF2": 1.22, "RPBE": 1.5, "ωB97M-V": 1.44}], "agreement": {"margin": 0.03, "all methods but CCSD(T) on a cluster and RPBE": {"on_each_member's_sign": {"agree": 2, "disagree": 0}, "on_each_pair's_order": {"agree": 1, "disagree": 0}}, "all methods": {"on_each_member's_sign": {"agree": 2, "disagree": 0}, "on_each_pair's_order": {"agree": 0, "disagree": 1}}, "HSE06-D3(BJ) against r²SCAN+rVV10": {"on_each_member's_sign": {"agree": 2, "disagree": 0}, "on_each_pair's_order": {"agree": 1, "disagree": 0}, "mean_difference": -0.01, "mean_absolute_difference_as_percent_of_the_mean_size": 0.8, "mean_absolute_difference_in_changes_between_members_as_percent_of_their_mean_size": 28.6}, "rev-vdW-DF2 against r²SCAN+rVV10": {"on_each_member's_sign": {"agree": 2, "disagree": 0}, "on_each_pair's_order": {"agree": 1, "disagree": 0}, "mean_difference": -0.1, "mean_absolute_difference_as_percent_of_the_mean_size": 7.8, "mean_absolute_difference_in_changes_between_members_as_percent_of_their_mean_size": 28.6}, "ωB97M-V against r²SCAN+rVV10": {"on_each_member's_sign": {"agree": 2, "disagree": 0}, "on_each_pair's_order": {"agree": 1, "disagree": 0}, "mean_difference": 0.08, "mean_absolute_difference_as_percent_of_the_mean_size": 6.3, "mean_absolute_difference_in_changes_between_members_as_percent_of_their_mean_size": 142.9}, "CCSD(T) on a cluster against r²SCAN+rVV10": {"on_each_member's_sign": {"agree": 2, "disagree": 0}, "on_each_pair's_order": {"agree": 1, "disagree": 0}, "mean_difference": 0.15, "mean_absolute_difference_as_percent_of_the_mean_size": 11.8, "mean_absolute_difference_in_changes_between_members_as_percent_of_their_mean_size": 85.7}, "RPBE against r²SCAN+rVV10": {"on_each_member's_sign": {"agree": 2, "disagree": 0}, "on_each_pair's_order": {"agree": 0, "disagree": 1}, "mean_difference": 0.31, "mean_absolute_difference_as_percent_of_the_mean_size": 24.3, "mean_absolute_difference_in_changes_between_members_as_percent_of_their_mean_size": 342.9}}}, {"quantity": "the largest rise on the whole way from the reactants to the products, any desorption included, in eV", "methods_and_checks": ["Plane-wave PAW DFT on slabs in the DFT code, with no zero-point terms. A learned potential proposed the structures, r²SCAN+rVV10 converged them, and any other method is a single point on those. This sort of step hasn't been checked against measurements. Where 17 of our saddles' energies from the gas were set against experiments, mostly for small molecules on silicon and metals, r²SCAN+rVV10 was off by 0.38 eV on average (70% of their mean size), and too low in 16. On the same structures the error was 0.30 eV (55%) in rev-vdW-DF2, 0.28 eV (51%) in RPBE. RPBE has no dispersion term, so can put a state that dispersion binds, as it does a large adsorbed molecule, far too high. The methods' agreement is therefore also counted without it. A value “on a cluster” is a hybrid's on the slab, corrected to the named method on a cluster that is cut from it, and so isn't independent of that hybrid's."], "members": [{"member": "at a surface Ge atom", "r²SCAN+rVV10": 1.24, "CCSD(T) on a cluster": 1.36, "HSE06-D3(BJ)": 1.22, "rev-vdW-DF2": 1.13, "RPBE": 1.87, "ωB97M-V": 1.27}, {"member": "at a surface Sn atom next to Ge", "r²SCAN+rVV10": 1.31, "CCSD(T) on a cluster": 1.49, "HSE06-D3(BJ)": 1.31, "rev-vdW-DF2": 1.22, "RPBE": 1.84, "ωB97M-V": 1.44}], "agreement": {"margin": 0.03, "all methods but CCSD(T) on a cluster and RPBE": {"on_each_member's_sign": {"agree": 2, "disagree": 0}, "on_each_pair's_order": {"agree": 1, "disagree": 0}}, "all methods": {"on_each_member's_sign": {"agree": 2, "disagree": 0}, "on_each_pair's_order": {"agree": 0, "disagree": 0, "too_close_to_tell": 1}}, "HSE06-D3(BJ) against r²SCAN+rVV10": {"on_each_member's_sign": {"agree": 2, "disagree": 0}, "on_each_pair's_order": {"agree": 1, "disagree": 0}, "mean_difference": -0.01, "mean_absolute_difference_as_percent_of_the_mean_size": 0.8, "mean_absolute_difference_in_changes_between_members_as_percent_of_their_mean_size": 28.6}, "rev-vdW-DF2 against r²SCAN+rVV10": {"on_each_member's_sign": {"agree": 2, "disagree": 0}, "on_each_pair's_order": {"agree": 1, "disagree": 0}, "mean_difference": -0.1, "mean_absolute_difference_as_percent_of_the_mean_size": 7.8, "mean_absolute_difference_in_changes_between_members_as_percent_of_their_mean_size": 28.6}, "ωB97M-V against r²SCAN+rVV10": {"on_each_member's_sign": {"agree": 2, "disagree": 0}, "on_each_pair's_order": {"agree": 1, "disagree": 0}, "mean_difference": 0.08, "mean_absolute_difference_as_percent_of_the_mean_size": 6.3, "mean_absolute_difference_in_changes_between_members_as_percent_of_their_mean_size": 142.9}, "CCSD(T) on a cluster against r²SCAN+rVV10": {"on_each_member's_sign": {"agree": 2, "disagree": 0}, "on_each_pair's_order": {"agree": 1, "disagree": 0}, "mean_difference": 0.15, "mean_absolute_difference_as_percent_of_the_mean_size": 11.8, "mean_absolute_difference_in_changes_between_members_as_percent_of_their_mean_size": 85.7}, "RPBE against r²SCAN+rVV10": {"on_each_member's_sign": {"agree": 2, "disagree": 0}, "on_each_pair's_order": {"agree": 0, "disagree": 0, "too_close_to_tell": 1}, "mean_difference": 0.58, "mean_absolute_difference_as_percent_of_the_mean_size": 45.5, "mean_absolute_difference_in_changes_between_members_as_percent_of_their_mean_size": 142.9}}}, {"quantity": "the saddle's energy from the gas, in eV", "methods_and_checks": ["Plane-wave PAW DFT on slabs in the DFT code, with no zero-point terms. A learned potential proposed the structures, r²SCAN+rVV10 converged them, and any other method is a single point on those. This sort of step hasn't been checked against measurements. Where 17 of our saddles' energies from the gas were set against experiments, mostly for small molecules on silicon and metals, r²SCAN+rVV10 was off by 0.38 eV on average (70% of their mean size), and too low in 16. On the same structures the error was 0.30 eV (55%) in rev-vdW-DF2, 0.28 eV (51%) in RPBE. RPBE has no dispersion term, so can put a state that dispersion binds, as it does a large adsorbed molecule, far too high. The methods' agreement is therefore also counted without it. A value “on a cluster” is a hybrid's on the slab, corrected to the named method on a cluster that is cut from it, and so isn't independent of that hybrid's."], "members": [{"member": "at a surface Ge atom", "r²SCAN+rVV10": 1.12, "CCSD(T) on a cluster": 1.21, "HSE06-D3(BJ)": 1.03, "rev-vdW-DF2": 1.02, "RPBE": 1.87, "ωB97M-V": 1.11}, {"member": "at a surface Sn atom next to Ge", "r²SCAN+rVV10": 1.14, "CCSD(T) on a cluster": 1.27, "HSE06-D3(BJ)": 1.08, "rev-vdW-DF2": 1.09, "RPBE": 1.84, "ωB97M-V": 1.2}], "agreement": {"margin": 0.03, "all methods but CCSD(T) on a cluster and RPBE": {"on_each_member's_sign": {"agree": 2, "disagree": 0}, "on_each_pair's_order": {"agree": 0, "disagree": 0, "too_close_to_tell": 1}}, "all methods": {"on_each_member's_sign": {"agree": 2, "disagree": 0}, "on_each_pair's_order": {"agree": 0, "disagree": 0, "too_close_to_tell": 1}}, "HSE06-D3(BJ) against r²SCAN+rVV10": {"on_each_member's_sign": {"agree": 2, "disagree": 0}, "on_each_pair's_order": {"agree": 0, "disagree": 0, "too_close_to_tell": 1}, "mean_difference": -0.075, "mean_absolute_difference_as_percent_of_the_mean_size": 6.6, "mean_absolute_difference_in_changes_between_members_as_percent_of_their_mean_size": null}, "rev-vdW-DF2 against r²SCAN+rVV10": {"on_each_member's_sign": {"agree": 2, "disagree": 0}, "on_each_pair's_order": {"agree": 0, "disagree": 0, "too_close_to_tell": 1}, "mean_difference": -0.075, "mean_absolute_difference_as_percent_of_the_mean_size": 6.6, "mean_absolute_difference_in_changes_between_members_as_percent_of_their_mean_size": null}, "ωB97M-V against r²SCAN+rVV10": {"on_each_member's_sign": {"agree": 2, "disagree": 0}, "on_each_pair's_order": {"agree": 0, "disagree": 0, "too_close_to_tell": 1}, "mean_difference": 0.025, "mean_absolute_difference_as_percent_of_the_mean_size": 3.1, "mean_absolute_difference_in_changes_between_members_as_percent_of_their_mean_size": null}, "CCSD(T) on a cluster against r²SCAN+rVV10": {"on_each_member's_sign": {"agree": 2, "disagree": 0}, "on_each_pair's_order": {"agree": 0, "disagree": 0, "too_close_to_tell": 1}, "mean_difference": 0.11, "mean_absolute_difference_as_percent_of_the_mean_size": 9.7, "mean_absolute_difference_in_changes_between_members_as_percent_of_their_mean_size": null}, "RPBE against r²SCAN+rVV10": {"on_each_member's_sign": {"agree": 2, "disagree": 0}, "on_each_pair's_order": {"agree": 0, "disagree": 0, "too_close_to_tell": 1}, "mean_difference": 0.725, "mean_absolute_difference_as_percent_of_the_mean_size": 64.2, "mean_absolute_difference_in_changes_between_members_as_percent_of_their_mean_size": null}}}, {"quantity": "the adsorption energy, in eV", "methods_and_checks": ["Plane-wave PAW DFT on slabs in the DFT code, with no zero-point terms. A learned potential proposed the structures, r²SCAN+rVV10 converged them, and any other method is a single point on those. This sort of step hasn't been checked against measurements. Where 17 of our saddles' energies from the gas were set against experiments, mostly for small molecules on silicon and metals, r²SCAN+rVV10 was off by 0.38 eV on average (70% of their mean size), and too low in 16. On the same structures the error was 0.30 eV (55%) in rev-vdW-DF2, 0.28 eV (51%) in RPBE. RPBE has no dispersion term, so can put a state that dispersion binds, as it does a large adsorbed molecule, far too high. The methods' agreement is therefore also counted without it. A value “on a cluster” is a hybrid's on the slab, corrected to the named method on a cluster that is cut from it, and so isn't independent of that hybrid's."], "members": [{"member": "at a surface Ge atom", "r²SCAN+rVV10": -0.12, "CCSD(T) on a cluster": -0.15, "HSE06-D3(BJ)": -0.18, "rev-vdW-DF2": -0.11, "RPBE": 0.2, "ωB97M-V": -0.16}, {"member": "at a surface Sn atom next to Ge", "r²SCAN+rVV10": -0.18, "CCSD(T) on a cluster": -0.22, "HSE06-D3(BJ)": -0.23, "rev-vdW-DF2": -0.13, "RPBE": 0.34, "ωB97M-V": -0.24}], "agreement": {"margin": 0.03, "all methods but CCSD(T) on a cluster and RPBE": {"on_each_member's_sign": {"agree": 2, "disagree": 0}, "on_each_pair's_order": {"agree": 0, "disagree": 0, "too_close_to_tell": 1}}, "all methods": {"on_each_member's_sign": {"agree": 0, "disagree": 2}, "on_each_pair's_order": {"agree": 0, "disagree": 1}}, "HSE06-D3(BJ) against r²SCAN+rVV10": {"on_each_member's_sign": {"agree": 2, "disagree": 0}, "on_each_pair's_order": {"agree": 1, "disagree": 0}, "mean_difference": -0.055, "mean_absolute_difference_as_percent_of_the_mean_size": 36.7, "mean_absolute_difference_in_changes_between_members_as_percent_of_their_mean_size": 16.7}, "rev-vdW-DF2 against r²SCAN+rVV10": {"on_each_member's_sign": {"agree": 2, "disagree": 0}, "on_each_pair's_order": {"agree": 0, "disagree": 0, "too_close_to_tell": 1}, "mean_difference": 0.03, "mean_absolute_difference_as_percent_of_the_mean_size": 20.0, "mean_absolute_difference_in_changes_between_members_as_percent_of_their_mean_size": 66.7}, "ωB97M-V against r²SCAN+rVV10": {"on_each_member's_sign": {"agree": 2, "disagree": 0}, "on_each_pair's_order": {"agree": 1, "disagree": 0}, "mean_difference": -0.05, "mean_absolute_difference_as_percent_of_the_mean_size": 33.3, "mean_absolute_difference_in_changes_between_members_as_percent_of_their_mean_size": 33.3}, "CCSD(T) on a cluster against r²SCAN+rVV10": {"on_each_member's_sign": {"agree": 2, "disagree": 0}, "on_each_pair's_order": {"agree": 1, "disagree": 0}, "mean_difference": -0.035, "mean_absolute_difference_as_percent_of_the_mean_size": 23.3, "mean_absolute_difference_in_changes_between_members_as_percent_of_their_mean_size": 16.7}, "RPBE against r²SCAN+rVV10": {"on_each_member's_sign": {"agree": 0, "disagree": 2}, "on_each_pair's_order": {"agree": 0, "disagree": 1}, "mean_difference": 0.42, "mean_absolute_difference_as_percent_of_the_mean_size": 280.0, "mean_absolute_difference_in_changes_between_members_as_percent_of_their_mean_size": 333.3}}}, {"quantity": "the reaction energy, in eV", "methods_and_checks": ["Plane-wave PAW DFT on slabs in the DFT code, with no zero-point terms. A learned potential proposed the structures, r²SCAN+rVV10 converged them, and any other method is a single point on those. This sort of step hasn't been checked against measurements. Where 17 of our saddles' energies from the gas were set against experiments, mostly for small molecules on silicon and metals, r²SCAN+rVV10 was off by 0.38 eV on average (70% of their mean size), and too low in 16. On the same structures the error was 0.30 eV (55%) in rev-vdW-DF2, 0.28 eV (51%) in RPBE. RPBE has no dispersion term, so can put a state that dispersion binds, as it does a large adsorbed molecule, far too high. The methods' agreement is therefore also counted without it. A value “on a cluster” is a hybrid's on the slab, corrected to the named method on a cluster that is cut from it, and so isn't independent of that hybrid's."], "members": [{"member": "at a surface Ge atom", "r²SCAN+rVV10": 0.02, "CCSD(T) on a cluster": -0.03, "HSE06-D3(BJ)": 0.05, "rev-vdW-DF2": 0.06, "RPBE": -0.11, "ωB97M-V": -0.03}, {"member": "at a surface Sn atom next to Ge", "r²SCAN+rVV10": 0.2, "CCSD(T) on a cluster": 0.15, "HSE06-D3(BJ)": 0.2, "rev-vdW-DF2": 0.2, "RPBE": 0.07, "ωB97M-V": 0.12}], "agreement": {"margin": 0.03, "all methods but CCSD(T) on a cluster and RPBE": {"on_each_member's_sign": {"agree": 1, "disagree": 0, "too_close_to_tell": 1}, "on_each_pair's_order": {"agree": 1, "disagree": 0}}, "all methods": {"on_each_member's_sign": {"agree": 1, "disagree": 1}, "on_each_pair's_order": {"agree": 1, "disagree": 0}}, "HSE06-D3(BJ) against r²SCAN+rVV10": {"on_each_member's_sign": {"agree": 1, "disagree": 0, "too_close_to_tell": 1}, "on_each_pair's_order": {"agree": 1, "disagree": 0}, "mean_difference": 0.015, "mean_absolute_difference_as_percent_of_the_mean_size": 13.6, "mean_absolute_difference_in_changes_between_members_as_percent_of_their_mean_size": 16.7}, "rev-vdW-DF2 against r²SCAN+rVV10": {"on_each_member's_sign": {"agree": 1, "disagree": 0, "too_close_to_tell": 1}, "on_each_pair's_order": {"agree": 1, "disagree": 0}, "mean_difference": 0.02, "mean_absolute_difference_as_percent_of_the_mean_size": 18.2, "mean_absolute_difference_in_changes_between_members_as_percent_of_their_mean_size": 22.2}, "ωB97M-V against r²SCAN+rVV10": {"on_each_member's_sign": {"agree": 1, "disagree": 0, "too_close_to_tell": 1}, "on_each_pair's_order": {"agree": 1, "disagree": 0}, "mean_difference": -0.065, "mean_absolute_difference_as_percent_of_the_mean_size": 59.1, "mean_absolute_difference_in_changes_between_members_as_percent_of_their_mean_size": 16.7}, "CCSD(T) on a cluster against r²SCAN+rVV10": {"on_each_member's_sign": {"agree": 1, "disagree": 0, "too_close_to_tell": 1}, "on_each_pair's_order": {"agree": 1, "disagree": 0}, "mean_difference": -0.05, "mean_absolute_difference_as_percent_of_the_mean_size": 45.5, "mean_absolute_difference_in_changes_between_members_as_percent_of_their_mean_size": 0.0}, "RPBE against r²SCAN+rVV10": {"on_each_member's_sign": {"agree": 1, "disagree": 0, "too_close_to_tell": 1}, "on_each_pair's_order": {"agree": 1, "disagree": 0}, "mean_difference": -0.13, "mean_absolute_difference_as_percent_of_the_mean_size": 118.2, "mean_absolute_difference_in_changes_between_members_as_percent_of_their_mean_size": 0.0}}}]}